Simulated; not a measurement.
{"series": "2 H at the N vacancy of GaN in a stack of SiO₂ on the polar faces of GaN, by its depth at interface 1, the Ga face, (0001), of GaN under SiO₂", "what_changes": "its depth, and with it the local bonds and strain, which differ from site to site", "about": "These values are gathered from the members' own records, and the series may have further members that aren't given here. A pair of members is compared in the methods that have both. The methods disagree on it if two put it in opposite orders, each by more than any stated margin, and it's otherwise too close to tell if one is within that margin. Signs are counted likewise. A percentage is null where the mean size is within the margin. Agreement between methods doesn't show that they're right.", "quantities": [{"quantity": "the binding energy against the free atoms or radicals, in eV, with the Fermi level at mid-gap in GaN", "methods_and_checks": ["Plane-wave PAW DFT, with waves that fade out about a cutoff of 510 eV and end at 561, the one k-point (¼, ¼, ¼) and 0.01 eV of Gaussian smearing. The meta-GGA r²SCAN and the screened hybrid HSE06 each relaxed all the atoms, at a fixed lattice. The learned potential PET-MAD proposed the forms. Each defect is in its lowest held charge, and a group such as OH is whole unless a note says otherwise. A layer's band edges are calculated apart, in the same functional on a k-mesh, and lined up by the potential at its inner atoms. They are the bulk material's, and lack a thin layer's confinement, though a monolayer's are those of the lone sheet. A crystal's have r²SCAN's shift from spin–orbit coupling, which nothing else has, and a glass's lie in the tails of its bands. Against 10 measured activation energies of H₂'s reaction with dangling bonds and of the H's loss, with zero-point terms, HSE06 was 0.35 eV off on average (16% of their size). That missed our marks, but beat predicting no change between like cases. The others' mean misses were: HISS 0.36 eV (17%), r²SCAN 0.39 eV (18%). At the Si and Ge of a channel, its barriers counted from H₂ in the gas were on average 0.33 eV too low (21%), and its energies to free an H atom 0.48 eV too high (18%). Some of the measured barriers count from H₂ dissolved in the oxide, which could move that first error by 0.1 eV (6%) either way. Those are all in Si, SiGe, SiC or SiO₂, and no other material's, passivant's or step's energy was checked. r²SCAN's anharmonic X–H stretches were on average 2.6% from 12 measured ones, some of them on free surfaces. That failed our check, as it did no better between like cases than predicting no change. Against 10 measured levels of dangling bonds at Si and SiC under SiO₂, HSE06 was 0.58 eV off on average (28% of the gap). That failed our check, as it did no better between like cases than predicting no change. On Si its +1/0 levels were on average 0.31 eV too low (28%), and its 0/−1 levels 0.13 eV too high (12%). On SiC those of a C adatom over a second-layer C, which may not be the measured centre, were 2.01 eV too high (62%). On the hollow site, which was tried afterwards, its +1/0 level was 0.43 eV too low (13%), and its 0/−1 level 0.92 eV too high (28%). Against 46 measured levels of main-group defects in bulk crystals, placed in the middle of such stacks' channels, HSE06 gave a value for 43, and was 0.13 eV off on average (7% of the gap). That missed our marks, but beat predicting no change between like cases. Against 24 measured levels of transition metals placed likewise, HSE06 was 0.18 eV off on average (13% of the gap). That passed our check. Against 9 measured levels in insulators, which are less surely assigned, HSE06 gave a value for 7, and was 0.54 eV off on average (8% of the insulator's calculated gap), mostly too low. That missed our marks, but beat predicting no change between like cases. Against 36 measured valence offsets at insulators, HSE06 was 0.73 eV off on average (36% of their size), mostly too low. That missed our marks, but beat predicting no change between like cases. HSE06's isotropic hyperfine couplings were a median of 22% from 9 measured ones. That missed our marks, but beat predicting no change between like cases. For SiO₂ on the polar faces of GaN, the HSE06 barrier for holes from GaN into amorphous SiO₂, at its (0001) face, is 1.16 eV (53%) under the median of 4 laboratories' measurements, which span 1.4 eV. For SiO₂ on the polar faces of GaN, the HSE06 barrier for holes from GaN into amorphous SiO₂, at its (000-1) face, is 1.60 eV (60%) under the median of 2 laboratories' measurements, which span 1.1 eV. For SiO₂ on the polar faces of GaN, the HSE06 barrier for electrons from GaN into amorphous SiO₂, at its (0001) face, is 0.31 eV (11%) over one laboratory's measurement. For SiO₂ on the polar faces of GaN, the HSE06 barrier for electrons from GaN into amorphous SiO₂, at its (000-1) face, is 1.10 eV (52%) over one laboratory's measurement."], "members": [{"member": "at a depth of 1.3 Å (N133, which was bonded to four Ga)", "note": "At mid-gap HSE06 has the charge +3 when bare, and +1 with the passivant. In HSE06's charge +5 the passivant has left the vacancy's neighbours, and bonds only to O241 and O229. The stack's own O247 lies within 1.2 Å of the vacant site, so that charge's energies and levels aren't those of an open vacancy. In HSE06's charge +4 the passivant has left the vacancy's neighbours, and bonds only to O241 and O229. The stack's own O247 lies within 1.2 Å of the vacant site, so that charge's energies and levels aren't those of an open vacancy. In HSE06's charge +3 the passivant has left the vacancy's neighbours, and bonds only to O241 and O152. The stack's own O247 lies within 1.2 Å of the vacant site, so that charge's energies and levels aren't those of an open vacancy. In HSE06's charge +2 the passivant has left the vacancy's neighbours, and bonds only to O152 and O241. The stack's own O247 lies within 1.2 Å of the vacant site, so that charge's energies and levels aren't those of an open vacancy. Bare: In HSE06's charge +3, +2, +1, 0 and −1 a neighbouring O has moved into the vacant site and left its own, which makes another defect. So a level between such a charge and another joins two different defects. Bare: In HSE06 these atoms have left their sites in the clean stack, by up to 2.4 Å: in charge +3 and +2, O152 and Si182; in charge 0 and −1, O152. The energies and levels of such a charge include that rearrangement. Bare: In charge −3 the atoms ended in different forms in HSE06 and r²SCAN, so part of their difference is one of structure. Bare: In HSE06's charge +3 and +2 the stack has rebonded well beyond the defect, and an atom over 5 Å away has moved by over 1 Å. Its energy and levels include that rearrangement. With the passivant: In HSE06's charge +5, +4, +3, +2 and +1 a neighbouring O has moved into the vacant site and left its own, which makes another defect. So a level between such a charge and another joins two different defects. With the passivant: In HSE06 these atoms have left their sites in the clean stack, by up to 2.4 Å: in charge +5 and +4, O152 and Si182; in charge +2 and +1, O152. The energies and levels of such a charge include that rearrangement. With the passivant: In charge +4 the atoms ended in different forms in HSE06 and r²SCAN, so part of their difference is one of structure. "}, {"member": "at a depth of 3.9 Å (N101, which was bonded to four Ga)", "note": "At mid-gap HSE06 has the charge +1 when bare, and +1 with the passivant. With the passivant: In charge +2 the atoms ended in different forms in HSE06 and r²SCAN, so part of their difference is one of structure.", "HSE06": 4.43, "HISS": 4.62, "r²SCAN": 4.68}, {"member": "at a depth of 6.5 Å (N68, which was bonded to four Ga)", "note": "At mid-gap HSE06 has the charge +1 when bare, and +1 with the passivant.", "HSE06": 4.16, "HISS": 4.35, "r²SCAN": 4.42}]}, {"quantity": "the energy that passivation takes up, in eV, with atoms exchanged with their elements and the Fermi level at mid-gap in GaN", "methods_and_checks": ["Plane-wave PAW DFT, with waves that fade out about a cutoff of 510 eV and end at 561, the one k-point (¼, ¼, ¼) and 0.01 eV of Gaussian smearing. The meta-GGA r²SCAN and the screened hybrid HSE06 each relaxed all the atoms, at a fixed lattice. The learned potential PET-MAD proposed the forms. Each defect is in its lowest held charge, and a group such as OH is whole unless a note says otherwise. A layer's band edges are calculated apart, in the same functional on a k-mesh, and lined up by the potential at its inner atoms. They are the bulk material's, and lack a thin layer's confinement, though a monolayer's are those of the lone sheet. A crystal's have r²SCAN's shift from spin–orbit coupling, which nothing else has, and a glass's lie in the tails of its bands. Against 10 measured activation energies of H₂'s reaction with dangling bonds and of the H's loss, with zero-point terms, HSE06 was 0.35 eV off on average (16% of their size). That missed our marks, but beat predicting no change between like cases. The others' mean misses were: HISS 0.36 eV (17%), r²SCAN 0.39 eV (18%). At the Si and Ge of a channel, its barriers counted from H₂ in the gas were on average 0.33 eV too low (21%), and its energies to free an H atom 0.48 eV too high (18%). Some of the measured barriers count from H₂ dissolved in the oxide, which could move that first error by 0.1 eV (6%) either way. Those are all in Si, SiGe, SiC or SiO₂, and no other material's, passivant's or step's energy was checked. r²SCAN's anharmonic X–H stretches were on average 2.6% from 12 measured ones, some of them on free surfaces. That failed our check, as it did no better between like cases than predicting no change. Against 10 measured levels of dangling bonds at Si and SiC under SiO₂, HSE06 was 0.58 eV off on average (28% of the gap). That failed our check, as it did no better between like cases than predicting no change. On Si its +1/0 levels were on average 0.31 eV too low (28%), and its 0/−1 levels 0.13 eV too high (12%). On SiC those of a C adatom over a second-layer C, which may not be the measured centre, were 2.01 eV too high (62%). On the hollow site, which was tried afterwards, its +1/0 level was 0.43 eV too low (13%), and its 0/−1 level 0.92 eV too high (28%). Against 46 measured levels of main-group defects in bulk crystals, placed in the middle of such stacks' channels, HSE06 gave a value for 43, and was 0.13 eV off on average (7% of the gap). That missed our marks, but beat predicting no change between like cases. Against 24 measured levels of transition metals placed likewise, HSE06 was 0.18 eV off on average (13% of the gap). That passed our check. Against 9 measured levels in insulators, which are less surely assigned, HSE06 gave a value for 7, and was 0.54 eV off on average (8% of the insulator's calculated gap), mostly too low. That missed our marks, but beat predicting no change between like cases. Against 36 measured valence offsets at insulators, HSE06 was 0.73 eV off on average (36% of their size), mostly too low. That missed our marks, but beat predicting no change between like cases. HSE06's isotropic hyperfine couplings were a median of 22% from 9 measured ones. That missed our marks, but beat predicting no change between like cases. For SiO₂ on the polar faces of GaN, the HSE06 barrier for holes from GaN into amorphous SiO₂, at its (0001) face, is 1.16 eV (53%) under the median of 4 laboratories' measurements, which span 1.4 eV. For SiO₂ on the polar faces of GaN, the HSE06 barrier for holes from GaN into amorphous SiO₂, at its (000-1) face, is 1.60 eV (60%) under the median of 2 laboratories' measurements, which span 1.1 eV. For SiO₂ on the polar faces of GaN, the HSE06 barrier for electrons from GaN into amorphous SiO₂, at its (0001) face, is 0.31 eV (11%) over one laboratory's measurement. For SiO₂ on the polar faces of GaN, the HSE06 barrier for electrons from GaN into amorphous SiO₂, at its (000-1) face, is 1.10 eV (52%) over one laboratory's measurement."], "members": [{"member": "at a depth of 1.3 Å (N133, which was bonded to four Ga)", "note": "At mid-gap HSE06 has the charge +3 when bare, and +1 with the passivant. In HSE06's charge +5 the passivant has left the vacancy's neighbours, and bonds only to O241 and O229. The stack's own O247 lies within 1.2 Å of the vacant site, so that charge's energies and levels aren't those of an open vacancy. In HSE06's charge +4 the passivant has left the vacancy's neighbours, and bonds only to O241 and O229. The stack's own O247 lies within 1.2 Å of the vacant site, so that charge's energies and levels aren't those of an open vacancy. In HSE06's charge +3 the passivant has left the vacancy's neighbours, and bonds only to O241 and O152. The stack's own O247 lies within 1.2 Å of the vacant site, so that charge's energies and levels aren't those of an open vacancy. In HSE06's charge +2 the passivant has left the vacancy's neighbours, and bonds only to O152 and O241. The stack's own O247 lies within 1.2 Å of the vacant site, so that charge's energies and levels aren't those of an open vacancy. Bare: In HSE06's charge +3, +2, +1, 0 and −1 a neighbouring O has moved into the vacant site and left its own, which makes another defect. So a level between such a charge and another joins two different defects. Bare: In HSE06 these atoms have left their sites in the clean stack, by up to 2.4 Å: in charge +3 and +2, O152 and Si182; in charge 0 and −1, O152. The energies and levels of such a charge include that rearrangement. Bare: In charge −3 the atoms ended in different forms in HSE06 and r²SCAN, so part of their difference is one of structure. Bare: In HSE06's charge +3 and +2 the stack has rebonded well beyond the defect, and an atom over 5 Å away has moved by over 1 Å. Its energy and levels include that rearrangement. With the passivant: In HSE06's charge +5, +4, +3, +2 and +1 a neighbouring O has moved into the vacant site and left its own, which makes another defect. So a level between such a charge and another joins two different defects. With the passivant: In HSE06 these atoms have left their sites in the clean stack, by up to 2.4 Å: in charge +5 and +4, O152 and Si182; in charge +2 and +1, O152. The energies and levels of such a charge include that rearrangement. With the passivant: In charge +4 the atoms ended in different forms in HSE06 and r²SCAN, so part of their difference is one of structure. "}, {"member": "at a depth of 3.9 Å (N101, which was bonded to four Ga)", "note": "At mid-gap HSE06 has the charge +1 when bare, and +1 with the passivant. With the passivant: In charge +2 the atoms ended in different forms in HSE06 and r²SCAN, so part of their difference is one of structure.", "HSE06": 0.1, "HISS": -0.09, "r²SCAN": -0.02}, {"member": "at a depth of 6.5 Å (N68, which was bonded to four Ga)", "note": "At mid-gap HSE06 has the charge +1 when bare, and +1 with the passivant.", "HSE06": 0.37, "HISS": 0.18, "r²SCAN": 0.25}]}, {"quantity": "the level +3/+2 with the passivant, in eV over the valence edge of GaN", "methods_and_checks": ["Plane-wave PAW DFT, with waves that fade out about a cutoff of 510 eV and end at 561, the one k-point (¼, ¼, ¼) and 0.01 eV of Gaussian smearing. The meta-GGA r²SCAN and the screened hybrid HSE06 each relaxed all the atoms, at a fixed lattice. The learned potential PET-MAD proposed the forms. Each defect is in its lowest held charge, and a group such as OH is whole unless a note says otherwise. A layer's band edges are calculated apart, in the same functional on a k-mesh, and lined up by the potential at its inner atoms. They are the bulk material's, and lack a thin layer's confinement, though a monolayer's are those of the lone sheet. A crystal's have r²SCAN's shift from spin–orbit coupling, which nothing else has, and a glass's lie in the tails of its bands. Against 10 measured activation energies of H₂'s reaction with dangling bonds and of the H's loss, with zero-point terms, HSE06 was 0.35 eV off on average (16% of their size). That missed our marks, but beat predicting no change between like cases. The others' mean misses were: HISS 0.36 eV (17%), r²SCAN 0.39 eV (18%). At the Si and Ge of a channel, its barriers counted from H₂ in the gas were on average 0.33 eV too low (21%), and its energies to free an H atom 0.48 eV too high (18%). Some of the measured barriers count from H₂ dissolved in the oxide, which could move that first error by 0.1 eV (6%) either way. Those are all in Si, SiGe, SiC or SiO₂, and no other material's, passivant's or step's energy was checked. r²SCAN's anharmonic X–H stretches were on average 2.6% from 12 measured ones, some of them on free surfaces. That failed our check, as it did no better between like cases than predicting no change. Against 10 measured levels of dangling bonds at Si and SiC under SiO₂, HSE06 was 0.58 eV off on average (28% of the gap). That failed our check, as it did no better between like cases than predicting no change. On Si its +1/0 levels were on average 0.31 eV too low (28%), and its 0/−1 levels 0.13 eV too high (12%). On SiC those of a C adatom over a second-layer C, which may not be the measured centre, were 2.01 eV too high (62%). On the hollow site, which was tried afterwards, its +1/0 level was 0.43 eV too low (13%), and its 0/−1 level 0.92 eV too high (28%). Against 46 measured levels of main-group defects in bulk crystals, placed in the middle of such stacks' channels, HSE06 gave a value for 43, and was 0.13 eV off on average (7% of the gap). That missed our marks, but beat predicting no change between like cases. Against 24 measured levels of transition metals placed likewise, HSE06 was 0.18 eV off on average (13% of the gap). That passed our check. Against 9 measured levels in insulators, which are less surely assigned, HSE06 gave a value for 7, and was 0.54 eV off on average (8% of the insulator's calculated gap), mostly too low. That missed our marks, but beat predicting no change between like cases. Against 36 measured valence offsets at insulators, HSE06 was 0.73 eV off on average (36% of their size), mostly too low. That missed our marks, but beat predicting no change between like cases. HSE06's isotropic hyperfine couplings were a median of 22% from 9 measured ones. That missed our marks, but beat predicting no change between like cases. For SiO₂ on the polar faces of GaN, the HSE06 barrier for holes from GaN into amorphous SiO₂, at its (0001) face, is 1.16 eV (53%) under the median of 4 laboratories' measurements, which span 1.4 eV. For SiO₂ on the polar faces of GaN, the HSE06 barrier for holes from GaN into amorphous SiO₂, at its (000-1) face, is 1.60 eV (60%) under the median of 2 laboratories' measurements, which span 1.1 eV. For SiO₂ on the polar faces of GaN, the HSE06 barrier for electrons from GaN into amorphous SiO₂, at its (0001) face, is 0.31 eV (11%) over one laboratory's measurement. For SiO₂ on the polar faces of GaN, the HSE06 barrier for electrons from GaN into amorphous SiO₂, at its (000-1) face, is 1.10 eV (52%) over one laboratory's measurement."], "members": [{"member": "at a depth of 1.3 Å (N133, which was bonded to four Ga)", "note": "In HSE06 these two charges are never the lowest together. In HSE06's charge +5 the passivant has left the vacancy's neighbours, and bonds only to O241 and O229. The stack's own O247 lies within 1.2 Å of the vacant site, so that charge's energies and levels aren't those of an open vacancy. In HSE06's charge +4 the passivant has left the vacancy's neighbours, and bonds only to O241 and O229. The stack's own O247 lies within 1.2 Å of the vacant site, so that charge's energies and levels aren't those of an open vacancy. In HSE06's charge +3 the passivant has left the vacancy's neighbours, and bonds only to O241 and O152. The stack's own O247 lies within 1.2 Å of the vacant site, so that charge's energies and levels aren't those of an open vacancy. In HSE06's charge +2 the passivant has left the vacancy's neighbours, and bonds only to O152 and O241. The stack's own O247 lies within 1.2 Å of the vacant site, so that charge's energies and levels aren't those of an open vacancy. Bare: In HSE06's charge +3, +2, +1, 0 and −1 a neighbouring O has moved into the vacant site and left its own, which makes another defect. So a level between such a charge and another joins two different defects. Bare: In HSE06 these atoms have left their sites in the clean stack, by up to 2.4 Å: in charge +3 and +2, O152 and Si182; in charge 0 and −1, O152. The energies and levels of such a charge include that rearrangement. Bare: In charge −3 the atoms ended in different forms in HSE06 and r²SCAN, so part of their difference is one of structure. Bare: In HSE06's charge +3 and +2 the stack has rebonded well beyond the defect, and an atom over 5 Å away has moved by over 1 Å. Its energy and levels include that rearrangement. With the passivant: In HSE06's charge +5, +4, +3, +2 and +1 a neighbouring O has moved into the vacant site and left its own, which makes another defect. So a level between such a charge and another joins two different defects. With the passivant: In HSE06 these atoms have left their sites in the clean stack, by up to 2.4 Å: in charge +5 and +4, O152 and Si182; in charge +2 and +1, O152. The energies and levels of such a charge include that rearrangement. With the passivant: In charge +4 the atoms ended in different forms in HSE06 and r²SCAN, so part of their difference is one of structure. "}, {"member": "at a depth of 3.9 Å (N101, which was bonded to four Ga)", "note": "In HSE06 these two charges are never the lowest together. With the passivant: In charge +2 the atoms ended in different forms in HSE06 and r²SCAN, so part of their difference is one of structure.", "HSE06": 1.68, "HISS": 2.16, "TASK": 1.27, "r²SCAN": 1.03}, {"member": "at a depth of 6.5 Å (N68, which was bonded to four Ga)", "note": "In HSE06 these two charges are never the lowest together.", "HSE06": 1.98, "HISS": 2.43, "TASK": 1.56, "r²SCAN": 1.34}]}, {"quantity": "the level +3/+1 with the passivant, in eV over the valence edge of GaN", "methods_and_checks": ["Plane-wave PAW DFT, with waves that fade out about a cutoff of 510 eV and end at 561, the one k-point (¼, ¼, ¼) and 0.01 eV of Gaussian smearing. The meta-GGA r²SCAN and the screened hybrid HSE06 each relaxed all the atoms, at a fixed lattice. The learned potential PET-MAD proposed the forms. Each defect is in its lowest held charge, and a group such as OH is whole unless a note says otherwise. A layer's band edges are calculated apart, in the same functional on a k-mesh, and lined up by the potential at its inner atoms. They are the bulk material's, and lack a thin layer's confinement, though a monolayer's are those of the lone sheet. A crystal's have r²SCAN's shift from spin–orbit coupling, which nothing else has, and a glass's lie in the tails of its bands. Against 10 measured activation energies of H₂'s reaction with dangling bonds and of the H's loss, with zero-point terms, HSE06 was 0.35 eV off on average (16% of their size). That missed our marks, but beat predicting no change between like cases. The others' mean misses were: HISS 0.36 eV (17%), r²SCAN 0.39 eV (18%). At the Si and Ge of a channel, its barriers counted from H₂ in the gas were on average 0.33 eV too low (21%), and its energies to free an H atom 0.48 eV too high (18%). Some of the measured barriers count from H₂ dissolved in the oxide, which could move that first error by 0.1 eV (6%) either way. Those are all in Si, SiGe, SiC or SiO₂, and no other material's, passivant's or step's energy was checked. r²SCAN's anharmonic X–H stretches were on average 2.6% from 12 measured ones, some of them on free surfaces. That failed our check, as it did no better between like cases than predicting no change. Against 10 measured levels of dangling bonds at Si and SiC under SiO₂, HSE06 was 0.58 eV off on average (28% of the gap). That failed our check, as it did no better between like cases than predicting no change. On Si its +1/0 levels were on average 0.31 eV too low (28%), and its 0/−1 levels 0.13 eV too high (12%). On SiC those of a C adatom over a second-layer C, which may not be the measured centre, were 2.01 eV too high (62%). On the hollow site, which was tried afterwards, its +1/0 level was 0.43 eV too low (13%), and its 0/−1 level 0.92 eV too high (28%). Against 46 measured levels of main-group defects in bulk crystals, placed in the middle of such stacks' channels, HSE06 gave a value for 43, and was 0.13 eV off on average (7% of the gap). That missed our marks, but beat predicting no change between like cases. Against 24 measured levels of transition metals placed likewise, HSE06 was 0.18 eV off on average (13% of the gap). That passed our check. Against 9 measured levels in insulators, which are less surely assigned, HSE06 gave a value for 7, and was 0.54 eV off on average (8% of the insulator's calculated gap), mostly too low. That missed our marks, but beat predicting no change between like cases. Against 36 measured valence offsets at insulators, HSE06 was 0.73 eV off on average (36% of their size), mostly too low. That missed our marks, but beat predicting no change between like cases. HSE06's isotropic hyperfine couplings were a median of 22% from 9 measured ones. That missed our marks, but beat predicting no change between like cases. For SiO₂ on the polar faces of GaN, the HSE06 barrier for holes from GaN into amorphous SiO₂, at its (0001) face, is 1.16 eV (53%) under the median of 4 laboratories' measurements, which span 1.4 eV. For SiO₂ on the polar faces of GaN, the HSE06 barrier for holes from GaN into amorphous SiO₂, at its (000-1) face, is 1.60 eV (60%) under the median of 2 laboratories' measurements, which span 1.1 eV. For SiO₂ on the polar faces of GaN, the HSE06 barrier for electrons from GaN into amorphous SiO₂, at its (0001) face, is 0.31 eV (11%) over one laboratory's measurement. For SiO₂ on the polar faces of GaN, the HSE06 barrier for electrons from GaN into amorphous SiO₂, at its (000-1) face, is 1.10 eV (52%) over one laboratory's measurement."], "members": [{"member": "at a depth of 1.3 Å (N133, which was bonded to four Ga)", "note": "In HSE06's charge +5 the passivant has left the vacancy's neighbours, and bonds only to O241 and O229. The stack's own O247 lies within 1.2 Å of the vacant site, so that charge's energies and levels aren't those of an open vacancy. In HSE06's charge +4 the passivant has left the vacancy's neighbours, and bonds only to O241 and O229. The stack's own O247 lies within 1.2 Å of the vacant site, so that charge's energies and levels aren't those of an open vacancy. In HSE06's charge +3 the passivant has left the vacancy's neighbours, and bonds only to O241 and O152. The stack's own O247 lies within 1.2 Å of the vacant site, so that charge's energies and levels aren't those of an open vacancy. In HSE06's charge +2 the passivant has left the vacancy's neighbours, and bonds only to O152 and O241. The stack's own O247 lies within 1.2 Å of the vacant site, so that charge's energies and levels aren't those of an open vacancy. Bare: In HSE06's charge +3, +2, +1, 0 and −1 a neighbouring O has moved into the vacant site and left its own, which makes another defect. So a level between such a charge and another joins two different defects. Bare: In HSE06 these atoms have left their sites in the clean stack, by up to 2.4 Å: in charge +3 and +2, O152 and Si182; in charge 0 and −1, O152. The energies and levels of such a charge include that rearrangement. Bare: In charge −3 the atoms ended in different forms in HSE06 and r²SCAN, so part of their difference is one of structure. Bare: In HSE06's charge +3 and +2 the stack has rebonded well beyond the defect, and an atom over 5 Å away has moved by over 1 Å. Its energy and levels include that rearrangement. With the passivant: In HSE06's charge +5, +4, +3, +2 and +1 a neighbouring O has moved into the vacant site and left its own, which makes another defect. So a level between such a charge and another joins two different defects. With the passivant: In HSE06 these atoms have left their sites in the clean stack, by up to 2.4 Å: in charge +5 and +4, O152 and Si182; in charge +2 and +1, O152. The energies and levels of such a charge include that rearrangement. With the passivant: In charge +4 the atoms ended in different forms in HSE06 and r²SCAN, so part of their difference is one of structure. "}, {"member": "at a depth of 3.9 Å (N101, which was bonded to four Ga)", "note": "With the passivant: In charge +2 the atoms ended in different forms in HSE06 and r²SCAN, so part of their difference is one of structure.", "HSE06": 0.73, "HISS": 1.13, "r²SCAN": 0.14}, {"member": "at a depth of 6.5 Å (N68, which was bonded to four Ga)", "HSE06": 1.13, "HISS": 1.45, "r²SCAN": 0.51}]}, {"quantity": "the level +2/+1 with the passivant, in eV over the valence edge of GaN", "methods_and_checks": ["Plane-wave PAW DFT, with waves that fade out about a cutoff of 510 eV and end at 561, the one k-point (¼, ¼, ¼) and 0.01 eV of Gaussian smearing. The meta-GGA r²SCAN and the screened hybrid HSE06 each relaxed all the atoms, at a fixed lattice. The learned potential PET-MAD proposed the forms. Each defect is in its lowest held charge, and a group such as OH is whole unless a note says otherwise. A layer's band edges are calculated apart, in the same functional on a k-mesh, and lined up by the potential at its inner atoms. They are the bulk material's, and lack a thin layer's confinement, though a monolayer's are those of the lone sheet. A crystal's have r²SCAN's shift from spin–orbit coupling, which nothing else has, and a glass's lie in the tails of its bands. Against 10 measured activation energies of H₂'s reaction with dangling bonds and of the H's loss, with zero-point terms, HSE06 was 0.35 eV off on average (16% of their size). That missed our marks, but beat predicting no change between like cases. The others' mean misses were: HISS 0.36 eV (17%), r²SCAN 0.39 eV (18%). At the Si and Ge of a channel, its barriers counted from H₂ in the gas were on average 0.33 eV too low (21%), and its energies to free an H atom 0.48 eV too high (18%). Some of the measured barriers count from H₂ dissolved in the oxide, which could move that first error by 0.1 eV (6%) either way. Those are all in Si, SiGe, SiC or SiO₂, and no other material's, passivant's or step's energy was checked. r²SCAN's anharmonic X–H stretches were on average 2.6% from 12 measured ones, some of them on free surfaces. That failed our check, as it did no better between like cases than predicting no change. Against 10 measured levels of dangling bonds at Si and SiC under SiO₂, HSE06 was 0.58 eV off on average (28% of the gap). That failed our check, as it did no better between like cases than predicting no change. On Si its +1/0 levels were on average 0.31 eV too low (28%), and its 0/−1 levels 0.13 eV too high (12%). On SiC those of a C adatom over a second-layer C, which may not be the measured centre, were 2.01 eV too high (62%). On the hollow site, which was tried afterwards, its +1/0 level was 0.43 eV too low (13%), and its 0/−1 level 0.92 eV too high (28%). Against 46 measured levels of main-group defects in bulk crystals, placed in the middle of such stacks' channels, HSE06 gave a value for 43, and was 0.13 eV off on average (7% of the gap). That missed our marks, but beat predicting no change between like cases. Against 24 measured levels of transition metals placed likewise, HSE06 was 0.18 eV off on average (13% of the gap). That passed our check. Against 9 measured levels in insulators, which are less surely assigned, HSE06 gave a value for 7, and was 0.54 eV off on average (8% of the insulator's calculated gap), mostly too low. That missed our marks, but beat predicting no change between like cases. Against 36 measured valence offsets at insulators, HSE06 was 0.73 eV off on average (36% of their size), mostly too low. That missed our marks, but beat predicting no change between like cases. HSE06's isotropic hyperfine couplings were a median of 22% from 9 measured ones. That missed our marks, but beat predicting no change between like cases. For SiO₂ on the polar faces of GaN, the HSE06 barrier for holes from GaN into amorphous SiO₂, at its (0001) face, is 1.16 eV (53%) under the median of 4 laboratories' measurements, which span 1.4 eV. For SiO₂ on the polar faces of GaN, the HSE06 barrier for holes from GaN into amorphous SiO₂, at its (000-1) face, is 1.60 eV (60%) under the median of 2 laboratories' measurements, which span 1.1 eV. For SiO₂ on the polar faces of GaN, the HSE06 barrier for electrons from GaN into amorphous SiO₂, at its (0001) face, is 0.31 eV (11%) over one laboratory's measurement. For SiO₂ on the polar faces of GaN, the HSE06 barrier for electrons from GaN into amorphous SiO₂, at its (000-1) face, is 1.10 eV (52%) over one laboratory's measurement."], "members": [{"member": "at a depth of 1.3 Å (N133, which was bonded to four Ga)", "note": "In HSE06 these two charges are never the lowest together. In HSE06's charge +5 the passivant has left the vacancy's neighbours, and bonds only to O241 and O229. The stack's own O247 lies within 1.2 Å of the vacant site, so that charge's energies and levels aren't those of an open vacancy. In HSE06's charge +4 the passivant has left the vacancy's neighbours, and bonds only to O241 and O229. The stack's own O247 lies within 1.2 Å of the vacant site, so that charge's energies and levels aren't those of an open vacancy. In HSE06's charge +3 the passivant has left the vacancy's neighbours, and bonds only to O241 and O152. The stack's own O247 lies within 1.2 Å of the vacant site, so that charge's energies and levels aren't those of an open vacancy. In HSE06's charge +2 the passivant has left the vacancy's neighbours, and bonds only to O152 and O241. The stack's own O247 lies within 1.2 Å of the vacant site, so that charge's energies and levels aren't those of an open vacancy. Bare: In HSE06's charge +3, +2, +1, 0 and −1 a neighbouring O has moved into the vacant site and left its own, which makes another defect. So a level between such a charge and another joins two different defects. Bare: In HSE06 these atoms have left their sites in the clean stack, by up to 2.4 Å: in charge +3 and +2, O152 and Si182; in charge 0 and −1, O152. The energies and levels of such a charge include that rearrangement. Bare: In charge −3 the atoms ended in different forms in HSE06 and r²SCAN, so part of their difference is one of structure. Bare: In HSE06's charge +3 and +2 the stack has rebonded well beyond the defect, and an atom over 5 Å away has moved by over 1 Å. Its energy and levels include that rearrangement. With the passivant: In HSE06's charge +5, +4, +3, +2 and +1 a neighbouring O has moved into the vacant site and left its own, which makes another defect. So a level between such a charge and another joins two different defects. With the passivant: In HSE06 these atoms have left their sites in the clean stack, by up to 2.4 Å: in charge +5 and +4, O152 and Si182; in charge +2 and +1, O152. The energies and levels of such a charge include that rearrangement. With the passivant: In charge +4 the atoms ended in different forms in HSE06 and r²SCAN, so part of their difference is one of structure. "}, {"member": "at a depth of 3.9 Å (N101, which was bonded to four Ga)", "note": "In HSE06 these two charges are never the lowest together. With the passivant: In charge +2 the atoms ended in different forms in HSE06 and r²SCAN, so part of their difference is one of structure.", "HSE06": -0.21, "HISS": 0.09, "TASK": -0.96, "r²SCAN": -0.74}, {"member": "at a depth of 6.5 Å (N68, which was bonded to four Ga)", "note": "In HSE06 these two charges are never the lowest together.", "HSE06": 0.28, "HISS": 0.48, "TASK": -0.38, "r²SCAN": -0.31}]}, {"quantity": "the level +1/0 with the passivant, in eV over the valence edge of GaN", "methods_and_checks": ["Plane-wave PAW DFT, with waves that fade out about a cutoff of 510 eV and end at 561, the one k-point (¼, ¼, ¼) and 0.01 eV of Gaussian smearing. The meta-GGA r²SCAN and the screened hybrid HSE06 each relaxed all the atoms, at a fixed lattice. The learned potential PET-MAD proposed the forms. Each defect is in its lowest held charge, and a group such as OH is whole unless a note says otherwise. A layer's band edges are calculated apart, in the same functional on a k-mesh, and lined up by the potential at its inner atoms. They are the bulk material's, and lack a thin layer's confinement, though a monolayer's are those of the lone sheet. A crystal's have r²SCAN's shift from spin–orbit coupling, which nothing else has, and a glass's lie in the tails of its bands. Against 10 measured activation energies of H₂'s reaction with dangling bonds and of the H's loss, with zero-point terms, HSE06 was 0.35 eV off on average (16% of their size). That missed our marks, but beat predicting no change between like cases. The others' mean misses were: HISS 0.36 eV (17%), r²SCAN 0.39 eV (18%). At the Si and Ge of a channel, its barriers counted from H₂ in the gas were on average 0.33 eV too low (21%), and its energies to free an H atom 0.48 eV too high (18%). Some of the measured barriers count from H₂ dissolved in the oxide, which could move that first error by 0.1 eV (6%) either way. Those are all in Si, SiGe, SiC or SiO₂, and no other material's, passivant's or step's energy was checked. r²SCAN's anharmonic X–H stretches were on average 2.6% from 12 measured ones, some of them on free surfaces. That failed our check, as it did no better between like cases than predicting no change. Against 10 measured levels of dangling bonds at Si and SiC under SiO₂, HSE06 was 0.58 eV off on average (28% of the gap). That failed our check, as it did no better between like cases than predicting no change. On Si its +1/0 levels were on average 0.31 eV too low (28%), and its 0/−1 levels 0.13 eV too high (12%). On SiC those of a C adatom over a second-layer C, which may not be the measured centre, were 2.01 eV too high (62%). On the hollow site, which was tried afterwards, its +1/0 level was 0.43 eV too low (13%), and its 0/−1 level 0.92 eV too high (28%). Against 46 measured levels of main-group defects in bulk crystals, placed in the middle of such stacks' channels, HSE06 gave a value for 43, and was 0.13 eV off on average (7% of the gap). That missed our marks, but beat predicting no change between like cases. Against 24 measured levels of transition metals placed likewise, HSE06 was 0.18 eV off on average (13% of the gap). That passed our check. Against 9 measured levels in insulators, which are less surely assigned, HSE06 gave a value for 7, and was 0.54 eV off on average (8% of the insulator's calculated gap), mostly too low. That missed our marks, but beat predicting no change between like cases. Against 36 measured valence offsets at insulators, HSE06 was 0.73 eV off on average (36% of their size), mostly too low. That missed our marks, but beat predicting no change between like cases. HSE06's isotropic hyperfine couplings were a median of 22% from 9 measured ones. That missed our marks, but beat predicting no change between like cases. For SiO₂ on the polar faces of GaN, the HSE06 barrier for holes from GaN into amorphous SiO₂, at its (0001) face, is 1.16 eV (53%) under the median of 4 laboratories' measurements, which span 1.4 eV. For SiO₂ on the polar faces of GaN, the HSE06 barrier for holes from GaN into amorphous SiO₂, at its (000-1) face, is 1.60 eV (60%) under the median of 2 laboratories' measurements, which span 1.1 eV. For SiO₂ on the polar faces of GaN, the HSE06 barrier for electrons from GaN into amorphous SiO₂, at its (0001) face, is 0.31 eV (11%) over one laboratory's measurement. For SiO₂ on the polar faces of GaN, the HSE06 barrier for electrons from GaN into amorphous SiO₂, at its (000-1) face, is 1.10 eV (52%) over one laboratory's measurement."], "members": [{"member": "at a depth of 1.3 Å (N133, which was bonded to four Ga)", "note": "In HSE06 these two charges are never the lowest together. In HSE06's charge +5 the passivant has left the vacancy's neighbours, and bonds only to O241 and O229. The stack's own O247 lies within 1.2 Å of the vacant site, so that charge's energies and levels aren't those of an open vacancy. In HSE06's charge +4 the passivant has left the vacancy's neighbours, and bonds only to O241 and O229. The stack's own O247 lies within 1.2 Å of the vacant site, so that charge's energies and levels aren't those of an open vacancy. In HSE06's charge +3 the passivant has left the vacancy's neighbours, and bonds only to O241 and O152. The stack's own O247 lies within 1.2 Å of the vacant site, so that charge's energies and levels aren't those of an open vacancy. In HSE06's charge +2 the passivant has left the vacancy's neighbours, and bonds only to O152 and O241. The stack's own O247 lies within 1.2 Å of the vacant site, so that charge's energies and levels aren't those of an open vacancy. Bare: In HSE06's charge +3, +2, +1, 0 and −1 a neighbouring O has moved into the vacant site and left its own, which makes another defect. So a level between such a charge and another joins two different defects. Bare: In HSE06 these atoms have left their sites in the clean stack, by up to 2.4 Å: in charge +3 and +2, O152 and Si182; in charge 0 and −1, O152. The energies and levels of such a charge include that rearrangement. Bare: In charge −3 the atoms ended in different forms in HSE06 and r²SCAN, so part of their difference is one of structure. Bare: In HSE06's charge +3 and +2 the stack has rebonded well beyond the defect, and an atom over 5 Å away has moved by over 1 Å. Its energy and levels include that rearrangement. With the passivant: In HSE06's charge +5, +4, +3, +2 and +1 a neighbouring O has moved into the vacant site and left its own, which makes another defect. So a level between such a charge and another joins two different defects. With the passivant: In HSE06 these atoms have left their sites in the clean stack, by up to 2.4 Å: in charge +5 and +4, O152 and Si182; in charge +2 and +1, O152. The energies and levels of such a charge include that rearrangement. With the passivant: In charge +4 the atoms ended in different forms in HSE06 and r²SCAN, so part of their difference is one of structure. ", "HSE06": 4.07, "HISS": 4.49, "TASK": 3.23, "r²SCAN": 3.39}, {"member": "at a depth of 3.9 Å (N101, which was bonded to four Ga)", "note": "In HSE06 these two charges are never the lowest together. With the passivant: In charge +2 the atoms ended in different forms in HSE06 and r²SCAN, so part of their difference is one of structure.", "HSE06": 3.31, "HISS": 3.87, "TASK": 3.0, "r²SCAN": 2.65}, {"member": "at a depth of 6.5 Å (N68, which was bonded to four Ga)", "note": "In HSE06 these two charges are never the lowest together.", "HSE06": 3.31, "HISS": 3.86, "TASK": 2.96, "r²SCAN": 2.66}], "agreement": {"margin": 0.05, "HISS against HSE06": {"on_each_member's_sign": {"agree": 3, "disagree": 0}, "on_each_pair's_order": {"agree": 2, "disagree": 0, "too_close_to_tell": 1}, "mean_difference": 0.51, "mean_absolute_difference_as_percent_of_the_mean_size": 14.3, "mean_absolute_difference_in_changes_between_members_as_percent_of_their_mean_size": 18.4}, "TASK against HSE06": {"on_each_member's_sign": {"agree": 3, "disagree": 0}, "on_each_pair's_order": {"agree": 2, "disagree": 0, "too_close_to_tell": 1}, "mean_difference": -0.5, "mean_absolute_difference_as_percent_of_the_mean_size": 14.0, "mean_absolute_difference_in_changes_between_members_as_percent_of_their_mean_size": 69.7}, "r²SCAN against HSE06": {"on_each_member's_sign": {"agree": 3, "disagree": 0}, "on_each_pair's_order": {"agree": 2, "disagree": 0, "too_close_to_tell": 1}, "mean_difference": -0.663, "mean_absolute_difference_as_percent_of_the_mean_size": 18.6, "mean_absolute_difference_in_changes_between_members_as_percent_of_their_mean_size": 3.9}}}, {"quantity": "the level +1/−1 with the passivant, in eV over the valence edge of GaN", "methods_and_checks": ["Plane-wave PAW DFT, with waves that fade out about a cutoff of 510 eV and end at 561, the one k-point (¼, ¼, ¼) and 0.01 eV of Gaussian smearing. The meta-GGA r²SCAN and the screened hybrid HSE06 each relaxed all the atoms, at a fixed lattice. The learned potential PET-MAD proposed the forms. Each defect is in its lowest held charge, and a group such as OH is whole unless a note says otherwise. A layer's band edges are calculated apart, in the same functional on a k-mesh, and lined up by the potential at its inner atoms. They are the bulk material's, and lack a thin layer's confinement, though a monolayer's are those of the lone sheet. A crystal's have r²SCAN's shift from spin–orbit coupling, which nothing else has, and a glass's lie in the tails of its bands. Against 10 measured activation energies of H₂'s reaction with dangling bonds and of the H's loss, with zero-point terms, HSE06 was 0.35 eV off on average (16% of their size). That missed our marks, but beat predicting no change between like cases. The others' mean misses were: HISS 0.36 eV (17%), r²SCAN 0.39 eV (18%). At the Si and Ge of a channel, its barriers counted from H₂ in the gas were on average 0.33 eV too low (21%), and its energies to free an H atom 0.48 eV too high (18%). Some of the measured barriers count from H₂ dissolved in the oxide, which could move that first error by 0.1 eV (6%) either way. Those are all in Si, SiGe, SiC or SiO₂, and no other material's, passivant's or step's energy was checked. r²SCAN's anharmonic X–H stretches were on average 2.6% from 12 measured ones, some of them on free surfaces. That failed our check, as it did no better between like cases than predicting no change. Against 10 measured levels of dangling bonds at Si and SiC under SiO₂, HSE06 was 0.58 eV off on average (28% of the gap). That failed our check, as it did no better between like cases than predicting no change. On Si its +1/0 levels were on average 0.31 eV too low (28%), and its 0/−1 levels 0.13 eV too high (12%). On SiC those of a C adatom over a second-layer C, which may not be the measured centre, were 2.01 eV too high (62%). On the hollow site, which was tried afterwards, its +1/0 level was 0.43 eV too low (13%), and its 0/−1 level 0.92 eV too high (28%). Against 46 measured levels of main-group defects in bulk crystals, placed in the middle of such stacks' channels, HSE06 gave a value for 43, and was 0.13 eV off on average (7% of the gap). That missed our marks, but beat predicting no change between like cases. Against 24 measured levels of transition metals placed likewise, HSE06 was 0.18 eV off on average (13% of the gap). That passed our check. Against 9 measured levels in insulators, which are less surely assigned, HSE06 gave a value for 7, and was 0.54 eV off on average (8% of the insulator's calculated gap), mostly too low. That missed our marks, but beat predicting no change between like cases. Against 36 measured valence offsets at insulators, HSE06 was 0.73 eV off on average (36% of their size), mostly too low. That missed our marks, but beat predicting no change between like cases. HSE06's isotropic hyperfine couplings were a median of 22% from 9 measured ones. That missed our marks, but beat predicting no change between like cases. For SiO₂ on the polar faces of GaN, the HSE06 barrier for holes from GaN into amorphous SiO₂, at its (0001) face, is 1.16 eV (53%) under the median of 4 laboratories' measurements, which span 1.4 eV. For SiO₂ on the polar faces of GaN, the HSE06 barrier for holes from GaN into amorphous SiO₂, at its (000-1) face, is 1.60 eV (60%) under the median of 2 laboratories' measurements, which span 1.1 eV. For SiO₂ on the polar faces of GaN, the HSE06 barrier for electrons from GaN into amorphous SiO₂, at its (0001) face, is 0.31 eV (11%) over one laboratory's measurement. For SiO₂ on the polar faces of GaN, the HSE06 barrier for electrons from GaN into amorphous SiO₂, at its (000-1) face, is 1.10 eV (52%) over one laboratory's measurement."], "members": [{"member": "at a depth of 1.3 Å (N133, which was bonded to four Ga)", "note": "In HSE06's charge +5 the passivant has left the vacancy's neighbours, and bonds only to O241 and O229. The stack's own O247 lies within 1.2 Å of the vacant site, so that charge's energies and levels aren't those of an open vacancy. In HSE06's charge +4 the passivant has left the vacancy's neighbours, and bonds only to O241 and O229. The stack's own O247 lies within 1.2 Å of the vacant site, so that charge's energies and levels aren't those of an open vacancy. In HSE06's charge +3 the passivant has left the vacancy's neighbours, and bonds only to O241 and O152. The stack's own O247 lies within 1.2 Å of the vacant site, so that charge's energies and levels aren't those of an open vacancy. In HSE06's charge +2 the passivant has left the vacancy's neighbours, and bonds only to O152 and O241. The stack's own O247 lies within 1.2 Å of the vacant site, so that charge's energies and levels aren't those of an open vacancy. Bare: In HSE06's charge +3, +2, +1, 0 and −1 a neighbouring O has moved into the vacant site and left its own, which makes another defect. So a level between such a charge and another joins two different defects. Bare: In HSE06 these atoms have left their sites in the clean stack, by up to 2.4 Å: in charge +3 and +2, O152 and Si182; in charge 0 and −1, O152. The energies and levels of such a charge include that rearrangement. Bare: In charge −3 the atoms ended in different forms in HSE06 and r²SCAN, so part of their difference is one of structure. Bare: In HSE06's charge +3 and +2 the stack has rebonded well beyond the defect, and an atom over 5 Å away has moved by over 1 Å. Its energy and levels include that rearrangement. With the passivant: In HSE06's charge +5, +4, +3, +2 and +1 a neighbouring O has moved into the vacant site and left its own, which makes another defect. So a level between such a charge and another joins two different defects. With the passivant: In HSE06 these atoms have left their sites in the clean stack, by up to 2.4 Å: in charge +5 and +4, O152 and Si182; in charge +2 and +1, O152. The energies and levels of such a charge include that rearrangement. With the passivant: In charge +4 the atoms ended in different forms in HSE06 and r²SCAN, so part of their difference is one of structure. ", "HSE06": 3.22, "HISS": 3.66, "TASK": 2.56, "r²SCAN": 2.59}, {"member": "at a depth of 3.9 Å (N101, which was bonded to four Ga)", "note": "With the passivant: In charge +2 the atoms ended in different forms in HSE06 and r²SCAN, so part of their difference is one of structure.", "HSE06": 3.2, "HISS": 3.68, "TASK": 2.71, "r²SCAN": 2.6}, {"member": "at a depth of 6.5 Å (N68, which was bonded to four Ga)", "HSE06": 3.2, "HISS": 3.7, "TASK": 2.83, "r²SCAN": 2.59}], "agreement": {"margin": 0.05, "HISS against HSE06": {"on_each_member's_sign": {"agree": 3, "disagree": 0}, "on_each_pair's_order": {"agree": 0, "disagree": 0, "too_close_to_tell": 3}, "mean_difference": 0.473, "mean_absolute_difference_as_percent_of_the_mean_size": 14.8, "mean_absolute_difference_in_changes_between_members_as_percent_of_their_mean_size": null}, "TASK against HSE06": {"on_each_member's_sign": {"agree": 3, "disagree": 0}, "on_each_pair's_order": {"agree": 0, "disagree": 0, "too_close_to_tell": 3}, "mean_difference": -0.507, "mean_absolute_difference_as_percent_of_the_mean_size": 15.8, "mean_absolute_difference_in_changes_between_members_as_percent_of_their_mean_size": null}, "r²SCAN against HSE06": {"on_each_member's_sign": {"agree": 3, "disagree": 0}, "on_each_pair's_order": {"agree": 0, "disagree": 0, "too_close_to_tell": 3}, "mean_difference": -0.613, "mean_absolute_difference_as_percent_of_the_mean_size": 19.1, "mean_absolute_difference_in_changes_between_members_as_percent_of_their_mean_size": null}}}, {"quantity": "the level 0/−1 with the passivant, in eV over the valence edge of GaN", "methods_and_checks": ["Plane-wave PAW DFT, with waves that fade out about a cutoff of 510 eV and end at 561, the one k-point (¼, ¼, ¼) and 0.01 eV of Gaussian smearing. The meta-GGA r²SCAN and the screened hybrid HSE06 each relaxed all the atoms, at a fixed lattice. The learned potential PET-MAD proposed the forms. Each defect is in its lowest held charge, and a group such as OH is whole unless a note says otherwise. A layer's band edges are calculated apart, in the same functional on a k-mesh, and lined up by the potential at its inner atoms. They are the bulk material's, and lack a thin layer's confinement, though a monolayer's are those of the lone sheet. A crystal's have r²SCAN's shift from spin–orbit coupling, which nothing else has, and a glass's lie in the tails of its bands. Against 10 measured activation energies of H₂'s reaction with dangling bonds and of the H's loss, with zero-point terms, HSE06 was 0.35 eV off on average (16% of their size). That missed our marks, but beat predicting no change between like cases. The others' mean misses were: HISS 0.36 eV (17%), r²SCAN 0.39 eV (18%). At the Si and Ge of a channel, its barriers counted from H₂ in the gas were on average 0.33 eV too low (21%), and its energies to free an H atom 0.48 eV too high (18%). Some of the measured barriers count from H₂ dissolved in the oxide, which could move that first error by 0.1 eV (6%) either way. Those are all in Si, SiGe, SiC or SiO₂, and no other material's, passivant's or step's energy was checked. r²SCAN's anharmonic X–H stretches were on average 2.6% from 12 measured ones, some of them on free surfaces. That failed our check, as it did no better between like cases than predicting no change. Against 10 measured levels of dangling bonds at Si and SiC under SiO₂, HSE06 was 0.58 eV off on average (28% of the gap). That failed our check, as it did no better between like cases than predicting no change. On Si its +1/0 levels were on average 0.31 eV too low (28%), and its 0/−1 levels 0.13 eV too high (12%). On SiC those of a C adatom over a second-layer C, which may not be the measured centre, were 2.01 eV too high (62%). On the hollow site, which was tried afterwards, its +1/0 level was 0.43 eV too low (13%), and its 0/−1 level 0.92 eV too high (28%). Against 46 measured levels of main-group defects in bulk crystals, placed in the middle of such stacks' channels, HSE06 gave a value for 43, and was 0.13 eV off on average (7% of the gap). That missed our marks, but beat predicting no change between like cases. Against 24 measured levels of transition metals placed likewise, HSE06 was 0.18 eV off on average (13% of the gap). That passed our check. Against 9 measured levels in insulators, which are less surely assigned, HSE06 gave a value for 7, and was 0.54 eV off on average (8% of the insulator's calculated gap), mostly too low. That missed our marks, but beat predicting no change between like cases. Against 36 measured valence offsets at insulators, HSE06 was 0.73 eV off on average (36% of their size), mostly too low. That missed our marks, but beat predicting no change between like cases. HSE06's isotropic hyperfine couplings were a median of 22% from 9 measured ones. That missed our marks, but beat predicting no change between like cases. For SiO₂ on the polar faces of GaN, the HSE06 barrier for holes from GaN into amorphous SiO₂, at its (0001) face, is 1.16 eV (53%) under the median of 4 laboratories' measurements, which span 1.4 eV. For SiO₂ on the polar faces of GaN, the HSE06 barrier for holes from GaN into amorphous SiO₂, at its (000-1) face, is 1.60 eV (60%) under the median of 2 laboratories' measurements, which span 1.1 eV. For SiO₂ on the polar faces of GaN, the HSE06 barrier for electrons from GaN into amorphous SiO₂, at its (0001) face, is 0.31 eV (11%) over one laboratory's measurement. For SiO₂ on the polar faces of GaN, the HSE06 barrier for electrons from GaN into amorphous SiO₂, at its (000-1) face, is 1.10 eV (52%) over one laboratory's measurement."], "members": [{"member": "at a depth of 1.3 Å (N133, which was bonded to four Ga)", "note": "In HSE06 these two charges are never the lowest together. In HSE06's charge +5 the passivant has left the vacancy's neighbours, and bonds only to O241 and O229. The stack's own O247 lies within 1.2 Å of the vacant site, so that charge's energies and levels aren't those of an open vacancy. In HSE06's charge +4 the passivant has left the vacancy's neighbours, and bonds only to O241 and O229. The stack's own O247 lies within 1.2 Å of the vacant site, so that charge's energies and levels aren't those of an open vacancy. In HSE06's charge +3 the passivant has left the vacancy's neighbours, and bonds only to O241 and O152. The stack's own O247 lies within 1.2 Å of the vacant site, so that charge's energies and levels aren't those of an open vacancy. In HSE06's charge +2 the passivant has left the vacancy's neighbours, and bonds only to O152 and O241. The stack's own O247 lies within 1.2 Å of the vacant site, so that charge's energies and levels aren't those of an open vacancy. Bare: In HSE06's charge +3, +2, +1, 0 and −1 a neighbouring O has moved into the vacant site and left its own, which makes another defect. So a level between such a charge and another joins two different defects. Bare: In HSE06 these atoms have left their sites in the clean stack, by up to 2.4 Å: in charge +3 and +2, O152 and Si182; in charge 0 and −1, O152. The energies and levels of such a charge include that rearrangement. Bare: In charge −3 the atoms ended in different forms in HSE06 and r²SCAN, so part of their difference is one of structure. Bare: In HSE06's charge +3 and +2 the stack has rebonded well beyond the defect, and an atom over 5 Å away has moved by over 1 Å. Its energy and levels include that rearrangement. With the passivant: In HSE06's charge +5, +4, +3, +2 and +1 a neighbouring O has moved into the vacant site and left its own, which makes another defect. So a level between such a charge and another joins two different defects. With the passivant: In HSE06 these atoms have left their sites in the clean stack, by up to 2.4 Å: in charge +5 and +4, O152 and Si182; in charge +2 and +1, O152. The energies and levels of such a charge include that rearrangement. With the passivant: In charge +4 the atoms ended in different forms in HSE06 and r²SCAN, so part of their difference is one of structure. ", "HSE06": 2.36, "HISS": 2.84, "TASK": 1.9, "r²SCAN": 1.78}, {"member": "at a depth of 3.9 Å (N101, which was bonded to four Ga)", "note": "In HSE06 these two charges are never the lowest together. With the passivant: In charge +2 the atoms ended in different forms in HSE06 and r²SCAN, so part of their difference is one of structure.", "HSE06": 3.08, "HISS": 3.49, "TASK": 2.43, "r²SCAN": 2.54}, {"member": "at a depth of 6.5 Å (N68, which was bonded to four Ga)", "note": "In HSE06 these two charges are never the lowest together.", "HSE06": 3.08, "HISS": 3.55, "TASK": 2.69, "r²SCAN": 2.52}], "agreement": {"margin": 0.05, "HISS against HSE06": {"on_each_member's_sign": {"agree": 3, "disagree": 0}, "on_each_pair's_order": {"agree": 2, "disagree": 0, "too_close_to_tell": 1}, "mean_difference": 0.453, "mean_absolute_difference_as_percent_of_the_mean_size": 16.0, "mean_absolute_difference_in_changes_between_members_as_percent_of_their_mean_size": 9.7}, "TASK against HSE06": {"on_each_member's_sign": {"agree": 3, "disagree": 0}, "on_each_pair's_order": {"agree": 2, "disagree": 0, "too_close_to_tell": 1}, "mean_difference": -0.5, "mean_absolute_difference_as_percent_of_the_mean_size": 17.6, "mean_absolute_difference_in_changes_between_members_as_percent_of_their_mean_size": 36.1}, "r²SCAN against HSE06": {"on_each_member's_sign": {"agree": 3, "disagree": 0}, "on_each_pair's_order": {"agree": 2, "disagree": 0, "too_close_to_tell": 1}, "mean_difference": -0.56, "mean_absolute_difference_as_percent_of_the_mean_size": 19.7, "mean_absolute_difference_in_changes_between_members_as_percent_of_their_mean_size": 5.6}}}]}